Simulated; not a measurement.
{"formula": "La2SnSi2", "space_group": "P4/mbm", "property": "Bader charges", "method": {"name": "r²SCAN, with Bader's analysis of the density", "program": "our DFT code", "known_error": "In our tests on over 100 crystals, our DFT code's and VASP's mean charges of an element differed by 0.01 e in the median, and by about 0.3 e at most, in perchlorates, where our DFT code's match a calculation with all the electrons."}, "notes": ["A Bader charge is not an oxidation state: in a salt it's usually smaller, and in an alloy it also counts how the atoms share the space.", "Our own script averages the atoms' charges, and gives any maximum of the density on a bond between two like atoms of a non-metal or metalloid to those atoms.", "Electrons between the atoms, as in an electride, count as an atom's unless the density has a maximum there.", "The values leave out spin–orbit coupling."], "caution": "The crystal's structure or ground state is in some doubt; see the notes after the results.", "structure": {"cell": {"a": 7.554, "c": 4.499}, "sites": [["La", "4g", 0.1816, 0.6816, 0], ["Sn", "2b", 0, 0, 0.5], ["Si", "4h", 0.3893, 0.8893, 0.5]], "relaxed_in": "r²SCAN", "starting_structure": "a calculated one, made by putting other elements into a structure from the Materials Project or the Crystallography Open Database and relaxing it with the learned potential PET-OMat"}, "values": {"mean_charges_e": {"La": 1.38, "Sn": -0.52, "Si": -1.12}, "mean_basin_volumes_Å3": {"La": 23.5, "Sn": 31.1, "Si": 25.1}}, "ground_state": {"method": "r²SCAN", "program": "our DFT code", "energy_above_hull_meV_per_atom": 41, "magnetic_order": "none"}, "notes_on_the_results": {"notes": ["The remaining notes are on the crystal's structure and ground state.", "Another structure of this formula, one from Alexandria in space group Cmmm, lies 32 meV per atom below the crystal."]}, "run_times": {"this_property": ["Our DFT code, r²SCAN single point with Bader charges (10 atoms, 350 k-points): 26 s on 4 vCPUs (AMD EPYC)."]}}